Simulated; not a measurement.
{"formula": "NaTbGeO4", "space_group": "Pnma", "property": "infrared spectrum", "method": {"name": "r²SCAN, from the harmonic vibrations at Γ and the Born charges", "program": "our DFT code", "known_error": "In our tests of r²SCAN on 200 measured infrared and Raman lines of 41 crystals, half of the frequencies were within 1.6% and nine in ten within 7%, soft ones worst, but no intensity was compared with a measurement; none of those tests used our PAW files with 4f in the core."}, "notes": ["By symmetry, the optical modes are 11Ag + 7B1g + 11B2g + 7B3g, seen in Raman spectra alone; 13B1u + 9B2u + 13B3u, seen in infrared spectra alone; and 10Au, seen in neither.", "Only a few kinds of bond are examined in naming a mode's motion, so it may also stretch others.", "The lines are at their harmonic, transverse frequencies. Stability away from Γ wasn't calculated. Intensities are areas, averaged over directions and for a mole of the formula as it's written. A relative one has the largest as 100, and is null where symmetry forbids the line. Brackets give the direction of the field that is absorbed. Only the main shares of the kinetic energy are given.", "The remaining notes are on the crystal's structure and ground state.", "Tb is calculated as trivalent, with its 4f electrons held in the core, so their moment and levels are left out. Its PAW file is pslibrary's, regenerated with an added f projector that was set by agreement with VASP.", "Tb's filled 4f level can really lie above the anions' bands, and narrow the gap greatly.", "The gap in r²SCAN is usually too narrow, unless a real 4f level lies inside it."], "structure": {"cell": {"a": 11.459, "b": 6.47, "c": 5.274}, "sites": [["Na", "4a", 0, 0, 0], ["Tb", "4c", 0.2223, 0.25, 0.4973], ["Ge", "4c", 0.4038, 0.25, 0.0574], ["O", "4c", 0.0453, 0.25, 0.3212], ["O", "4c", 0.3908, 0.25, 0.7309], ["O", "8d", 0.1723, 0.543, 0.7093]], "relaxed_in": "r²SCAN", "starting_structure": "a calculated one from the Materials Project"}, "values": {"infrared_active_lines": 35, "strongest_line_cm-1": 647, "its_intensity_km_per_mol": 561, "total_intensity_km_per_mol": 4018, "highest_polar_longitudinal_frequency_cm-1": 854, "lines": [{"frequency_cm-1": 61, "symmetry": "B3g", "relative_intensity": null, "raman_active": true, "kinetic_energy": "Tb 75%, Ge 15%"}, {"frequency_cm-1": 69, "symmetry": "Ag", "relative_intensity": null, "raman_active": true, "kinetic_energy": "Tb 70%, Ge 15%"}, {"frequency_cm-1": 86, "symmetry": "Au", "relative_intensity": null, "raman_active": false, "kinetic_energy": "Na 32%, Tb 30%, Ge 24%"}, {"frequency_cm-1": 107, "symmetry": "Ag", "relative_intensity": null, "raman_active": true, "kinetic_energy": "Tb 68%, Ge 21%"}, {"frequency_cm-1": 107, "symmetry": "B1g", "relative_intensity": null, "raman_active": true, "kinetic_energy": "Tb 53%, Ge 34%"}, {"frequency_cm-1": 110, "symmetry": "B2g", "relative_intensity": null, "raman_active": true, "kinetic_energy": "Tb 73%, Ge 17%"}, {"frequency_cm-1": 112, "symmetry": "B2u (∥ b)", "relative_intensity": 3, "raman_active": false, "kinetic_energy": "Na 72%, Tb 17%"}, {"frequency_cm-1": 115, "symmetry": "B3u (∥ a)", "relative_intensity": 0, "raman_active": false, "kinetic_energy": "Ge 41%, Tb 28%, O 19%", "motion": "shifts GeO₄ groups"}, {"frequency_cm-1": 123, "symmetry": "B1u (∥ c)", "relative_intensity": 0, "raman_active": false, "kinetic_energy": "Tb 82%"}, {"frequency_cm-1": 129, "symmetry": "Au", "relative_intensity": null, "raman_active": false, "kinetic_energy": "Na 64%, Ge 21%"}, {"frequency_cm-1": 134, "symmetry": "B2g", "relative_intensity": null, "raman_active": true, "kinetic_energy": "Tb 61%, O 22%, Ge 17%"}, {"frequency_cm-1": 134, "symmetry": "Au", "relative_intensity": null, "raman_active": false, "kinetic_energy": "O 38%, Tb 35%, Na 19%"}, {"frequency_cm-1": 136, "symmetry": "B3u (∥ a)", "relative_intensity": 1, "raman_active": false, "kinetic_energy": "Tb 61%, Na 19%"}, {"frequency_cm-1": 150, "symmetry": "B2u (∥ b)", "relative_intensity": 13, "raman_active": false, "kinetic_energy": "Na 33%, Tb 26%, Ge 22%"}, {"frequency_cm-1": 155, "symmetry": "B1u (∥ c)", "relative_intensity": 4, "raman_active": false, "kinetic_energy": "Tb 44%, Ge 25%, Na 18%"}, {"frequency_cm-1": 156, "symmetry": "B1g", "relative_intensity": null, "raman_active": true, "kinetic_energy": "O 79%, Ge 17%", "motion": "turns GeO₄ groups"}, {"frequency_cm-1": 160, "symmetry": "B3g", "relative_intensity": null, "raman_active": true, "kinetic_energy": "O 72%, Ge 24%", "motion": "turns GeO₄ groups"}, {"frequency_cm-1": 167, "symmetry": "B3u (∥ a)", "relative_intensity": 9, "raman_active": false, "kinetic_energy": "Na 88%"}, {"frequency_cm-1": 170, "symmetry": "B1u (∥ c)", "relative_intensity": 0, "raman_active": false, "kinetic_energy": "Na 96%"}, {"frequency_cm-1": 171, "symmetry": "Ag", "relative_intensity": null, "raman_active": true, "kinetic_energy": "Ge 37%, O 36%, Tb 27%", "motion": "shifts GeO₄ groups"}, {"frequency_cm-1": 174, "symmetry": "B3g", "relative_intensity": null, "raman_active": true, "kinetic_energy": "O 55%, Ge 28%, Tb 17%"}, {"frequency_cm-1": 177, "symmetry": "B1g", "relative_intensity": null, "raman_active": true, "kinetic_energy": "O 49%, Tb 35%, Ge 16%"}, {"frequency_cm-1": 183, "symmetry": "B2g", "relative_intensity": null, "raman_active": true, "kinetic_energy": "Ge 48%, O 31%, Tb 21%", "motion": "shifts GeO₄ groups"}, {"frequency_cm-1": 192, "symmetry": "B2u (∥ b)", "relative_intensity": 0, "raman_active": false, "kinetic_energy": "Na 81%"}, {"frequency_cm-1": 194, "symmetry": "Au", "relative_intensity": null, "raman_active": false, "kinetic_energy": "Na 55%, O 37%"}, {"frequency_cm-1": 196, "symmetry": "B1u (∥ c)", "relative_intensity": 0, "raman_active": false, "kinetic_energy": "Ge 59%, O 24%", "motion": "shifts GeO₄ groups"}, {"frequency_cm-1": 202, "symmetry": "B2u (∥ b)", "relative_intensity": 0, "raman_active": false, "kinetic_energy": "O 65%, Na 29%", "motion": "turns GeO₄ groups"}, {"frequency_cm-1": 204, "symmetry": "Au", "relative_intensity": null, "raman_active": false, "kinetic_energy": "Na 63%, O 34%"}, {"frequency_cm-1": 210, "symmetry": "Ag", "relative_intensity": null, "raman_active": true, "kinetic_energy": "Ge 45%, Tb 29%, O 25%", "motion": "shifts GeO₄ groups"}, {"frequency_cm-1": 225, "symmetry": "B2g", "relative_intensity": null, "raman_active": true, "kinetic_energy": "Ge 50%, Tb 30%, O 20%"}, {"frequency_cm-1": 228, "symmetry": "B1u (∥ c)", "relative_intensity": 20, "raman_active": false, "kinetic_energy": "Na 58%, O 26%"}, {"frequency_cm-1": 229, "symmetry": "B3u (∥ a)", "relative_intensity": 14, "raman_active": false, "kinetic_energy": "Tb 40%, O 24%, Ge 20%"}, {"frequency_cm-1": 242, "symmetry": "B3u (∥ a)", "relative_intensity": 6, "raman_active": false, "kinetic_energy": "Na 63%, Ge 16%"}, {"frequency_cm-1": 246, "symmetry": "B2u (∥ b)", "relative_intensity": 15, "raman_active": false, "kinetic_energy": "Na 72%, O 25%"}, {"frequency_cm-1": 247, "symmetry": "B3g", "relative_intensity": null, "raman_active": true, "kinetic_energy": "O 98%", "motion": "bends GeO₄ groups"}, {"frequency_cm-1": 252, "symmetry": "Au", "relative_intensity": null, "raman_active": false, "kinetic_energy": "Na 64%, O 28%"}, {"frequency_cm-1": 267, "symmetry": "B3u (∥ a)", "relative_intensity": 12, "raman_active": false, "kinetic_energy": "Na 79%, O 18%"}, {"frequency_cm-1": 276, "symmetry": "B1u (∥ c)", "relative_intensity": 9, "raman_active": false, "kinetic_energy": "Na 88%"}, {"frequency_cm-1": 277, "symmetry": "B1g", "relative_intensity": null, "raman_active": true, "kinetic_energy": "O 99%", "motion": "bends GeO₄ groups"}, {"frequency_cm-1": 285, "symmetry": "Ag", "relative_intensity": null, "raman_active": true, "kinetic_energy": "O 89%", "motion": "turns GeO₄ groups"}, {"frequency_cm-1": 285, "symmetry": "B2g", "relative_intensity": null, "raman_active": true, "kinetic_energy": "O 90%", "motion": "turns GeO₄ groups"}, {"frequency_cm-1": 287, "symmetry": "B1u (∥ c)", "relative_intensity": 9, "raman_active": false, "kinetic_energy": "O 73%", "motion": "turns GeO₄ groups"}, {"frequency_cm-1": 290, "symmetry": "B2u (∥ b)", "relative_intensity": 6, "raman_active": false, "kinetic_energy": "O 94%", "motion": "turns GeO₄ groups"}, {"frequency_cm-1": 302, "symmetry": "B3u (∥ a)", "relative_intensity": 30, "raman_active": false, "kinetic_energy": "O 78%"}, {"frequency_cm-1": 306, "symmetry": "Au", "relative_intensity": null, "raman_active": false, "kinetic_energy": "O 91%"}, {"frequency_cm-1": 317, "symmetry": "B2u (∥ b)", "relative_intensity": 35, "raman_active": false, "kinetic_energy": "O 72%, Ge 25%", "motion": "bends GeO₄ groups"}, {"frequency_cm-1": 319, "symmetry": "Au", "relative_intensity": null, "raman_active": false, "kinetic_energy": "O 68%, Ge 23%", "motion": "bends GeO₄ groups"}, {"frequency_cm-1": 359, "symmetry": "B3g", "relative_intensity": null, "raman_active": true, "kinetic_energy": "O 92%", "motion": "stretches Tb–O"}, {"frequency_cm-1": 362, "symmetry": "Ag", "relative_intensity": null, "raman_active": true, "kinetic_energy": "O 95%", "motion": "bends GeO₄ groups"}, {"frequency_cm-1": 365, "symmetry": "B3u (∥ a)", "relative_intensity": 50, "raman_active": false, "kinetic_energy": "O 79%, Ge 19%", "motion": "bends GeO₄ groups"}, {"frequency_cm-1": 374, "symmetry": "B1g", "relative_intensity": null, "raman_active": true, "kinetic_energy": "O 81%", "motion": "stretches Tb–O"}, {"frequency_cm-1": 375, "symmetry": "B2g", "relative_intensity": null, "raman_active": true, "kinetic_energy": "O 94%", "motion": "bends GeO₄ groups"}, {"frequency_cm-1": 380, "symmetry": "B2u (∥ b)", "relative_intensity": 65, "raman_active": false, "kinetic_energy": "O 96%", "motion": "bends GeO₄ groups"}, {"frequency_cm-1": 391, "symmetry": "B1u (∥ c)", "relative_intensity": 22, "raman_active": false, "kinetic_energy": "O 89%", "motion": "bends GeO₄ groups"}, {"frequency_cm-1": 406, "symmetry": "Au", "relative_intensity": null, "raman_active": false, "kinetic_energy": "O 99%", "motion": "stretches Tb–O"}, {"frequency_cm-1": 409, "symmetry": "B3g", "relative_intensity": null, "raman_active": true, "kinetic_energy": "O 87%", "motion": "bends GeO₄ groups"}, {"frequency_cm-1": 413, "symmetry": "Ag", "relative_intensity": null, "raman_active": true, "kinetic_energy": "O 80%, Ge 18%", "motion": "bends GeO₄ groups"}, {"frequency_cm-1": 419, "symmetry": "B1u (∥ c)", "relative_intensity": 0, "raman_active": false, "kinetic_energy": "O 87%", "motion": "bends GeO₄ groups"}, {"frequency_cm-1": 419, "symmetry": "B3u (∥ a)", "relative_intensity": 0, "raman_active": false, "kinetic_energy": "O 78%, Ge 18%", "motion": "bends GeO₄ groups"}, {"frequency_cm-1": 426, "symmetry": "B1g", "relative_intensity": null, "raman_active": true, "kinetic_energy": "O 95%", "motion": "bends GeO₄ groups"}, {"frequency_cm-1": 443, "symmetry": "B2g", "relative_intensity": null, "raman_active": true, "kinetic_energy": "O 80%", "motion": "bends GeO₄ groups"}, {"frequency_cm-1": 456, "symmetry": "B1u (∥ c)", "relative_intensity": 69, "raman_active": false, "kinetic_energy": "O 82%, Ge 16%", "motion": "bends GeO₄ groups"}, {"frequency_cm-1": 460, "symmetry": "Ag", "relative_intensity": null, "raman_active": true, "kinetic_energy": "O 84%, Ge 16%", "motion": "bends GeO₄ groups"}, {"frequency_cm-1": 512, "symmetry": "B3u (∥ a)", "relative_intensity": 26, "raman_active": false, "kinetic_energy": "O 87%", "motion": "bends GeO₄ groups"}, {"frequency_cm-1": 541, "symmetry": "B2g", "relative_intensity": null, "raman_active": true, "kinetic_energy": "O 87%", "motion": "bends GeO₄ groups"}, {"frequency_cm-1": 645, "symmetry": "Au", "relative_intensity": null, "raman_active": false, "kinetic_energy": "O 84%, Ge 16%", "motion": "stretches Ge–O antisymmetrically"}, {"frequency_cm-1": 646, "symmetry": "B1g", "relative_intensity": null, "raman_active": true, "kinetic_energy": "O 83%, Ge 17%", "motion": "stretches Ge–O antisymmetrically"}, {"frequency_cm-1": 647, "symmetry": "B2u (∥ b)", "relative_intensity": 100, "raman_active": false, "kinetic_energy": "O 86%", "motion": "stretches Ge–O antisymmetrically"}, {"frequency_cm-1": 648, "symmetry": "B3g", "relative_intensity": null, "raman_active": true, "kinetic_energy": "O 86%", "motion": "stretches Ge–O antisymmetrically"}, {"frequency_cm-1": 705, "symmetry": "Ag", "relative_intensity": null, "raman_active": true, "kinetic_energy": "O 85%", "motion": "stretches Ge–O antisymmetrically"}, {"frequency_cm-1": 708, "symmetry": "B2g", "relative_intensity": null, "raman_active": true, "kinetic_energy": "O 84%, Ge 16%", "motion": "stretches Ge–O antisymmetrically"}, {"frequency_cm-1": 731, "symmetry": "B1u (∥ c)", "relative_intensity": 19, "raman_active": false, "kinetic_energy": "O 88%", "motion": "stretches Ge–O"}, {"frequency_cm-1": 731, "symmetry": "B3u (∥ a)", "relative_intensity": 69, "raman_active": false, "kinetic_energy": "O 91%", "motion": "stretches Ge–O"}, {"frequency_cm-1": 760, "symmetry": "Ag", "relative_intensity": null, "raman_active": true, "kinetic_energy": "O 83%, Ge 17%", "motion": "stretches Ge–O antisymmetrically"}, {"frequency_cm-1": 767, "symmetry": "B3u (∥ a)", "relative_intensity": 40, "raman_active": false, "kinetic_energy": "O 84%, Ge 16%", "motion": "stretches Ge–O antisymmetrically"}, {"frequency_cm-1": 774, "symmetry": "B1u (∥ c)", "relative_intensity": 51, "raman_active": false, "kinetic_energy": "O 93%", "motion": "stretches Ge–O"}, {"frequency_cm-1": 779, "symmetry": "B2g", "relative_intensity": null, "raman_active": true, "kinetic_energy": "O 97%", "motion": "stretches Ge–O"}, {"frequency_cm-1": 786, "symmetry": "Ag", "relative_intensity": null, "raman_active": true, "kinetic_energy": "O 97%", "motion": "stretches Ge–O"}, {"frequency_cm-1": 788, "symmetry": "B3u (∥ a)", "relative_intensity": 10, "raman_active": false, "kinetic_energy": "O 94%", "motion": "stretches Ge–O"}, {"frequency_cm-1": 800, "symmetry": "B2g", "relative_intensity": null, "raman_active": true, "kinetic_energy": "O 86%", "motion": "stretches Ge–O antisymmetrically"}, {"frequency_cm-1": 840, "symmetry": "B1u (∥ c)", "relative_intensity": 8, "raman_active": false, "kinetic_energy": "O 83%, Ge 16%", "motion": "stretches Ge–O antisymmetrically"}]}, "ground_state": {"method": "r²SCAN", "program": "our DFT code", "energy_above_hull_meV_per_atom": 0, "magnetic_order_without_4f_moments": "none"}, "notes_on_the_results": {"notes": ["The Born charges, as means over directions and each element's atoms, are 1.07 for Na, 3.80 for Tb, 3.07 for Ge and −1.99 for O. A line's dipole needn't follow from the mean Born charges, since their principal values run from −3.11 to −1.26 for O."]}, "run_times": {"this_property": ["Our DFT code, r²SCAN DFPT Γ-point phonons, permittivity and Born charges with their ground state (28 atoms, 24 k-points, 96-point k-mesh for the field's response in a reduced basis): 10 min on 16 vCPUs (AMD EPYC)."]}}